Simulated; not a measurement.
{"formula": "BaSi2O5", "space_group": "Pnma", "property": "relaxed structure and ground state", "method": {"name": "r²SCAN0", "program": "dft", "in_general": "The crystal is relaxed with density functional theory in a plane-wave PAW code, using r²SCAN0, a hybrid of r²SCAN with a quarter of exact exchange, with spin. DFT starts from a learned potential's guess (PET-MAD or PET-OMat) where that lies near the starting structure, and from the starting structure too where the guess goes far. A few collinear magnetic orders are tried wherever a moment survives, and the relaxation keeps the starting symmetry unless such an order lowers it. All this is at 0 K, for perfectly ordered crystals, without zero-point energy, spin–orbit coupling, a Hubbard U or long-range dispersion forces. Here r²SCAN relaxes each crystal first and searches its magnetic orders. r²SCAN0 then relaxes it again on a coarser k-mesh, and its energy is corrected to the usual mesh by the change that r²SCAN shows between the two. In HSE06, where we tested it, that leaves an error of about 2 meV per atom in an insulator, and up to 20 in a metal. Where both functionals give a crystal no moments and a gap of over 0.15 eV, and r²SCAN shows that the coarser mesh displaces its structure, that is corrected in the same way."}, "values": {"volume_Å3_per_atom": 14.95, "density_g_per_cm3": 3.8, "formation_energy_eV_per_atom": -3.241, "band_gap_eV": 7.71, "least_direct_gap_eV": 7.89, "magnetic_order": "none"}, "structure": {"cell": {"a": 13.507, "b": 7.668, "c": 4.62}, "sites": [["Ba", "4c", 0.0438, 0.25, 0.2158], ["Si", "8d", 0.1836, 0.548, 0.6391], ["O", "4c", 0.3381, 0.25, 0.0499], ["O", "8d", 0.0869, 0.0376, 0.762], ["O", "8d", 0.2191, 0.0525, 0.3469]], "relaxed_in": "r²SCAN0", "starting_structure": "a measured one from the Crystallography Open Database", "before_relaxation": {"space_group": "Pnma", "cell": {"a": 13.53, "b": 7.69, "c": 4.63}, "sites": [["Ba", "4c", 0.045, 0.25, 0.213], ["Si", "8d", 0.183, 0.55, 0.637], ["O", "4c", 0.348, 0.25, 0.02], ["O", "8d", 0.084, 0.03, 0.772], ["O", "8d", 0.22, 0.06, 0.354]]}}, "measured": ["Measured at an unlisted temperature: a = 13.530 Å, b = 7.690 Å and c = 4.630 Å (Douglass, American Mineralogist 43, 517, 1958; COD 9000082). The relaxed volume is 0.7% smaller. In the measured cell, the relaxed fractional coordinates put every atom within 0.20 Å of its measured place."], "notes_on_the_results": {"notes": ["Relaxed BaSi₂O₅: space group Pnma, 32 atoms in the primitive cell, 14.95 Å³ per atom, 3.80 g/cm³", "Neighbours: Ba has 9 O at 2.72 to 3.06 Å. Si has 4 O (1 at 1.57 and 3 at 1.63 Å) [SiO₄ tetrahedron, angles 105 to 118°]. O1 has 2 Si at 1.63 Å (144° apart) and 1 Ba at 2.98 Å. O2 has 1 Si at 1.57 Å and 3 Ba (1 at 2.72, 1 at 2.83 and 1 at 3.06 Å). O3 has 2 Si at 1.63 Å (136° apart) and 1 Ba at 2.88 Å. The shortest Si–Si distance is 3.02 Å and Ba–Si 3.50 Å.", "DFT ends in this structure both from the starting structure and from a learned potential's guess. Those two relaxations were in r²SCAN, from whose result r²SCAN0 went on.", "Formation energy: −3.241 eV per atom, from bcc Ba (space group Im-3m), Si (space group Fd-3m) and O₂ molecules.", "Magnetism: no moments.", "r²SCAN had relaxed the crystal to 15.11 Å³ per atom.", "Band gap (r²SCAN0): 7.71 eV, indirect, from the zone-boundary point k = (0, 0.5, 0) to Γ. The least direct gap is 7.89 eV, at Γ. On this structure r²SCAN's gap is 5.56 eV, and its least direct gap is 5.74 eV. Here k is in the reciprocal axes of the conventional cell."]}, "run_times": {"this_calculation": ["The learned potential PET-MAD, first guess at the structure, which DFT may not use (32 atoms): 14 s on 4 vCPUs (AMD EPYC).", "r²SCAN single point, 3 runs (32 atoms): from 7 s (6 k-points) to 29 s (24 k-points, spin-polarised) on 4 vCPUs (AMD EPYC), summing to 57 s.", "r²SCAN single point, 2 runs (32 atoms, 108 k-points): 8 to 23 s each on 16 vCPUs.", "r²SCAN relaxation, 2 runs (32 atoms, 6 steps): 7 s (24 k-points) and 12 s (12 k-points) on 16 vCPUs (AMD EPYC).", "r²SCAN0 relaxation (32 atoms, 6 k-points, 7 steps): 89 s on 16 vCPUs (Intel Xeon).", "r²SCAN single point with band energies (32 atoms, 24 k-points, bands at 45 k-points): 13 s on 16 vCPUs (AMD EPYC).", "r²SCAN single point with band energies (32 atoms, 24 k-points, bands at 8 k-points): 16 s on 4 vCPUs (AMD EPYC).", "r²SCAN0 single point with band energies (32 atoms, 18 k-points, bands at 1 k-point): 72 s on 16 vCPUs (AMD EPYC).", "Together these used 66 vCPU-minutes."]}}